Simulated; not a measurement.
{"formula": "Sc3Ni2Zn", "space_group": "P4/mmm", "property": "electric field gradients and quadrupole couplings", "method": {"name": "r²SCAN", "program": "our DFT code", "known_error": "In our tests on 74 crystals, 83 quadrupole couplings of various elements lay typically 10% from the measured ones, and within 25% four times in five, though small ones can be far off."}, "notes": ["The gradients are for atoms at rest. Vzz is the tensor's principal value of largest size. A coupling is the size of eQVzz/h, for the isotope's tabulated quadrupole moment Q (Stone, IAEA, INDC(NDS)-0833, 2021). A site's number counts its element's sites in the structure's order.", "The gradient at Ni is less sure than the known error says. In our repeats of gradients over 0.3 × 10²¹ V/m² that passed our other checks, our DFT code's and VASP's sizes differed by over a quarter at 17 of 48 sites of Ni and 12 of 44 of Ir, against 4% of all others."], "caution": "Some of these results are doubtful; see the notes after them.", "structure": {"cell": {"a": 3.2, "c": 9.682}, "sites": [["Sc", "1a", 0, 0, 0], ["Sc", "2g", 0, 0, 0.3174], ["Ni", "2h", 0.5, 0.5, 0.161], ["Zn", "1d", 0.5, 0.5, 0.5]], "relaxed_in": "r²SCAN", "starting_structure": "a calculated one from the Alexandria database"}, "values": {"sites": {"Sc1": {"Vzz_1e21_V_per_m2": 0.77, "asymmetry": 0.0, "Vzz_axis": "along c (towards a neighbouring Sc)", "isotope": "45Sc", "quadrupole_coupling_size_MHz": 4.07, "highest_NQR_line_MHz": 0.873}, "Sc2": {"Vzz_1e21_V_per_m2": 0.22, "asymmetry": 0.0, "Vzz_axis": "along c", "isotope": "45Sc", "quadrupole_coupling_size_MHz": 1.14, "highest_NQR_line_MHz": 0.245}, "Ni": {"Vzz_1e21_V_per_m2": 0.05, "asymmetry": 0.0, "isotope": "61Ni", "quadrupole_coupling_size_MHz": 0.186, "highest_NQR_line_MHz": 0.093}, "Zn": {"Vzz_1e21_V_per_m2": 0.53, "asymmetry": 0.0, "isotope": "67Zn", "quadrupole_coupling_size_MHz": 1.56, "highest_NQR_line_MHz": 0.469}}}, "ground_state": {"method": "r²SCAN", "program": "our DFT code", "energy_above_hull_meV_per_atom": 0, "magnetic_order": "none"}, "notes_on_the_results": {"notes": ["At Sc2, a coarser mesh of k-points changes the gradient by 12%.", "At Ni and Zn, a coarser mesh of k-points may change the gradient by up to a quarter, or by 0.04 × 10²¹ V/m² where it is small."]}, "run_times": {"this_property": ["Our DFT code, r²SCAN single point with electric field gradients (6 atoms, 3,888 k-points): 12 s on 16 vCPUs (AMD EPYC).", "Our DFT code, r²SCAN single point with electric field gradients (6 atoms, 1,960 k-points): 21 s on 4 vCPUs (AMD EPYC).", "Together these used 4.6 vCPU-minutes."]}}